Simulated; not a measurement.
{"formula": "BeV2O6", "space_group": "C2/c", "property": "electric field gradients and quadrupole couplings", "method": {"name": "r²SCAN", "program": "dft", "known_error": "In our tests on 74 crystals, 83 quadrupole couplings of various elements lay typically 10% from the measured ones, and within 25% four times in five, though small ones can be far off."}, "notes": ["The gradients are for atoms at rest. Vzz is the tensor's principal value of largest size. A coupling is the size of eQVzz/h, for the isotope's tabulated quadrupole moment Q (Stone, IAEA, INDC(NDS)-0833, 2021). A site's number counts its element's sites in the structure's order.", "The remaining notes are on the crystal's structure and ground state.", "In our tests on thirteen oxides of pentavalent V, the gap in r²SCAN was from 13% narrower than the measured one to 30% wider, and more often wider."], "caution": "Some of these results are doubtful; see the notes after them.", "values": {"sites": {"Be": {"Vzz_1e21_V_per_m2": 0.029, "asymmetry": 0.59, "isotope": "9Be", "quadrupole_coupling_size_MHz": 0.037, "highest_NQR_line_MHz": 0.019}, "V": {"Vzz_1e21_V_per_m2": -3.01, "asymmetry": 0.9, "Vzz_axis": "at 29° to its shortest bond (to O)", "isotope": "51V", "quadrupole_coupling_size_MHz": 3.79, "highest_NQR_line_MHz": 0.741}, "O1": {"Vzz_1e21_V_per_m2": -2.76, "asymmetry": 0.59, "isotope": "17O", "quadrupole_coupling_size_MHz": 1.71, "highest_NQR_line_MHz": 0.484}, "O2": {"Vzz_1e21_V_per_m2": -2.64, "asymmetry": 0.84, "isotope": "17O", "quadrupole_coupling_size_MHz": 1.63, "highest_NQR_line_MHz": 0.443}, "O3": {"Vzz_1e21_V_per_m2": -4.27, "asymmetry": 0.97, "isotope": "17O", "quadrupole_coupling_size_MHz": 2.64, "highest_NQR_line_MHz": 0.703}}}, "structure": {"cell": {"a": 10.426, "b": 11.14, "c": 5.434, "beta": 120.9}, "sites": [["Be", "4e", 0, 0.2312, 0.25], ["V", "8f", 0.2376, 0.4142, 0.7234], ["O", "8f", 0.096, 0.1451, 0.1639], ["O", "8f", 0.1075, 0.3162, 0.5202], ["O", "8f", 0.2168, 0.4575, 1.0164]], "relaxed_in": "r²SCAN", "starting_structure": "a calculated one from the Alexandria database"}, "ground_state": {"method": "r²SCAN", "program": "dft", "energy_above_hull_meV_per_atom": 6, "magnetic_order": "none"}, "notes_on_the_results": {"notes": ["By Löwdin's projections, V's d orbitals hold 3.23 electrons, and dxy + dx²−y² − (dxz + dyz)/2 − dz² is −0.13, with z along the axis of Vzz. These counts move charge from anions to cations, so they compare only between sites with like neighbours, and to about 0.03 electron. A positive imbalance makes Vzz more positive, but uneven p orbitals, which aren't counted, often outweigh it.", "Where the asymmetry is near 1, Vzz's sign and axis say little."]}, "run_times": {"this_property": ["r²SCAN single point with electric field gradients (18 atoms, 168 k-points): 8 s on 16 vCPUs (AMD EPYC).", "r²SCAN single point (18 atoms, 168 k-points): 12 s on 16 vCPUs (AMD EPYC).", "Together these used 5.3 vCPU-minutes."]}}